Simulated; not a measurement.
{"formula": "Pd12CuBi3", "space_group": "P4/mmm", "property": "orbital make-up of the electronic states", "method": {"name": "r²SCAN, with Löwdin's projections of the states", "program": "our DFT code", "known_error": "In our tests on 61 crystals, our DFT code and VASP agreed within 0.05 eV on a centre and 1 point on a share nine times in ten, but another choice of orbitals often changes a share by 10 to 60% of itself, and typically moves a centre by 0.1 eV, or by 0.3 for an early metal's d and 0.7 for a metal's p."}, "notes": ["Our DFT code projects the states on free atoms' orbitals, made orthogonal by Löwdin's method, and our own script averages over energy, so counts and shares are approximate.", "A shell's centre is the mean energy of the middle 80% of its filled states, over all its element's atoms, and its marks are the means around their 10% and 90% points. Its count includes its share of the bonds, so a formally empty shell has one too.", "Energies are from the Fermi level, and states are counted down to −12 eV, or −17 for Bi 6s and Bi 6p. A shell may have gaps between its marks, so its centre is a mean and needn't be a level. Weight in a distant band can pull a mark far out, and the centre too.", "Densities of states are of both spins, and are converged to about 5%, except beside narrow peaks and in dips. Those at the Fermi level are averaged over about 0.1 eV, so beside a steep edge they take in its tail.", "The rest of the states lies in shells that aren't named, such as most elements' outer s, or in no orbital, as between the atoms. Most metals' empty p shells aren't projected on, so their neighbours' counts and shares take in part of that weight.", "These states are calculated without spin–orbit coupling, which would split Bi 6p."], "values": {"filled_shells": {"Pd 4d": {"electrons_per_atom": 9.4, "centre_eV": -2.65, "lower_mark_eV": -4.5, "upper_mark_eV": -0.9}, "Cu 3d": {"electrons_per_atom": 9.8, "centre_eV": -1.83, "lower_mark_eV": -3.3, "upper_mark_eV": -0.8}, "Bi 6s": {"electrons_per_atom": 1.7, "centre_eV": -11.3, "lower_mark_eV": -12.6, "upper_mark_eV": -2.5}, "Bi 6p": {"electrons_per_atom": 2.9, "centre_eV": -4.59, "lower_mark_eV": -6.1, "upper_mark_eV": -1.5}}, "states_at_the_fermi_level_per_eV_per_atom": 0.43, "mean_states_per_eV_per_atom_in_ranges_from_the_fermi_level": {"−1.5 to 0 eV": 1.26, "−0.3 to 0 eV": 0.65, "0 to 0.3 eV": 0.22, "0 to 1.5 eV": 0.39}, "shares_at_the_fermi_level_percent": {"Pd 4d": 77, "Bi 6p": 10, "Cu 3d": 3, "Bi 6s": 1, "the rest": 9}, "states_at_the_fermi_level_per_eV_per_atom_of_its_element": {"Pd 4d": 0.44, "Cu 3d": 0.19, "Bi 6s": 0.027, "Bi 6p": 0.23}}, "structure": {"cell": {"a": 4.056, "c": 16.011}, "sites": [["Pd", "1a", 0, 0, 0], ["Pd", "1b", 0, 0, 0.5], ["Pd", "2g", 0, 0, 0.2477], ["Pd", "4i", 0, 0.5, 0.1124], ["Pd", "4i", 0, 0.5, 0.3718], ["Cu", "1c", 0.5, 0.5, 0], ["Bi", "1d", 0.5, 0.5, 0.5], ["Bi", "2h", 0.5, 0.5, 0.2324]], "relaxed_in": "r²SCAN", "starting_structure": "a calculated one from the Alexandria database"}, "ground_state": {"method": "r²SCAN", "program": "our DFT code", "energy_above_hull_meV_per_atom": 10, "magnetic_order": "none"}, "notes_on_the_results": {"notes": ["Within 1.5 eV of the Fermi level the density of states, per eV and atom and averaged over about 0.1 eV, is highest (2.37) at the lower end of that range. Within 1.5 eV of the Fermi level it is lowest (0.20) at +0.15 eV."]}, "run_times": {"this_property": ["Our DFT code, r²SCAN single point with density of states (16 atoms, 243 k-points, 1,024-point k-mesh for the density of states): 58 s on 16 vCPUs (Intel Xeon)."]}}